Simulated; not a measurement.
{"formula": "K2Ba(SO4)2", "space_group": "R-3m", "property": "orbital make-up of the electronic states", "method": {"name": "r²SCAN, with Löwdin's projections of the states", "program": "our DFT code", "known_error": "In our tests on 61 crystals, our DFT code and VASP agreed within 0.05 eV on a centre and 1 point on a share nine times in ten, but another choice of orbitals often changes a share by 10 to 60% of itself, and typically moves a centre by 0.1 eV, or by 0.3 for an early metal's d and 0.7 for a metal's p."}, "notes": ["Our DFT code projects the states on free atoms' orbitals, made orthogonal by Löwdin's method, and our own script averages over energy, so counts and shares are approximate.", "A shell's centre is the mean energy of the middle 80% of its filled states, over all its element's atoms, and its marks are the means around their 10% and 90% points. Its count includes its share of the bonds, so a formally empty shell has one too.", "What a shell has below the lowest energy that is counted, as in the 2s bands of N, O and F, is left out, so its count can be short.", "Energies are from the valence-band top, and states are counted down to −12 eV, or −17 for K 3p and Ba 5p. A shell may have gaps between its marks, so its centre is a mean and needn't be a level. Weight in a distant band can pull a mark far out, and the centre too.", "The shares of the highest filled and the lowest empty state are means over any states that are degenerate with them. Those within 0.3 eV can differ, since a flatter band nearby can outweigh that state.", "The empty d shell of Ba is projected on for the shares, and not for the counts.", "The d shell of Ba is wide enough to take in part of the neighbours' states, so its weight in the filled states can be too high.", "These states are calculated without spin–orbit coupling, which would split Ba 5p.", "The remaining notes are on the crystal's structure and ground state.", "The gap in r²SCAN is typically 20 to 30% too narrow, by our tests."], "caution": "Some of these results are doubtful; see the notes after them.", "structure": {"cell": {"a": 5.531, "c": 21.504}, "sites": [["K", "6c", 0, 0, 0.202], ["Ba", "3a", 0, 0, 0], ["S", "6c", 0, 0, 0.4071], ["O", "6c", 0, 0, 0.3381], ["O", "18h", 0.1461, 0.8539, 0.5698]], "relaxed_in": "r²SCAN", "starting_structure": "a calculated one, made by putting other elements into a structure from the Materials Project or the Crystallography Open Database and relaxing it with the learned potential PET-OMat"}, "values": {"filled_shells": {"K 3p": {"electrons_per_atom": 6.0, "centre_eV": -11.05, "lower_mark_eV": -11.2, "upper_mark_eV": -10.9}, "Ba 5p": {"electrons_per_atom": 6.0, "centre_eV": -10.0, "lower_mark_eV": -10.2, "upper_mark_eV": -8.3}, "S 3p": {"electrons_per_atom": 1.2, "centre_eV": -5.66, "lower_mark_eV": -6.0, "upper_mark_eV": -4.4}, "O 2p": {"electrons_per_atom": 5.0, "centre_eV": -2.42, "lower_mark_eV": -6.2, "upper_mark_eV": -0.2}}, "shares_within_0.3_eV_of_the_valence_band_top_percent": {"O 2p": 98, "Ba 5d": 1, "the rest": 1}, "shares_within_0.3_eV_of_the_conduction_band_bottom_percent": {"Ba 5d": 10, "O 2p": 4, "S 3p": 1, "the rest": 85}, "shares_of_the_highest_filled_state_percent": {"O 2p": 99, "the rest": 1}, "shares_of_the_lowest_empty_state_percent": {"Ba 5d": 7, "O 2p": 3, "S 3p": 1, "the rest": 89}}, "ground_state": {"method": "r²SCAN", "program": "our DFT code", "energy_above_hull_meV_per_atom": 0, "magnetic_order": "none"}, "notes_on_the_results": {"notes": ["The highest energy at which K 3p holds most of the states is −10.81 eV, and the next band begins 0.40 eV above that. The highest energy at which Ba 5p holds most of the states is −9.91 eV, and the next band begins 1.25 eV above that.", "The rest of the states lies in shells that aren't named, such as most elements' outer s, or in no orbital, as between the atoms. At the conduction-band bottom it is so large that the named shells are a poor description. Most metals' empty p shells aren't projected on, so their neighbours' counts and shares take in part of that weight."]}, "run_times": {"this_property": ["Our DFT code, r²SCAN single point with density of states, 2 runs (13 atoms, 6×6×6 k-mesh, 12×12×12 k-mesh for the density of states): 19 to 22 s each on 16 vCPUs (Intel Xeon).", "Of these, the runs added for the analysis of the shells (methods run: r²SCAN) used 5.1 vCPU-minutes.", "Of these, the runs added for the analysis of the band edges (methods run: r²SCAN) used 5.9 vCPU-minutes.", "A calculation may also rest on runs that weren't added for it."]}}